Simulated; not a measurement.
{"formula": "As", "space_group": "R-3m", "property": "relaxed structure and ground state", "method": {"name": "r²SCAN0", "program": "dft", "in_general": "The crystal is relaxed with density functional theory in a plane-wave PAW code, using r²SCAN0, a hybrid of r²SCAN with a quarter of exact exchange, with spin. DFT starts from a learned potential's guess (PET-MAD or PET-OMat) where that lies near the starting structure, and from the starting structure too where the guess goes far. A few collinear magnetic orders are tried wherever a moment survives, and the relaxation keeps the starting symmetry unless such an order lowers it. All this is at 0 K, for perfectly ordered crystals, without zero-point energy, spin–orbit coupling, a Hubbard U or long-range dispersion forces. Here r²SCAN relaxes each crystal first and searches its magnetic orders. r²SCAN0 then relaxes it again on a coarser k-mesh, and its energy is corrected to the usual mesh by the change that r²SCAN shows between the two. In HSE06, where we tested it, that leaves an error of about 2 meV per atom in an insulator, and up to 20 in a metal. Where both functionals give a crystal no moments and a gap of over 0.15 eV, and r²SCAN shows that the coarser mesh displaces its structure, that is corrected in the same way."}, "notes": ["Formation energy: 0.000 eV per atom, from grey As (space group R-3m)."], "caution": "Some of these results are doubtful; see the notes after them.", "values": {"volume_Å3_per_atom": 28.5, "density_g_per_cm3": 4.36, "formation_energy_eV_per_atom": 0.0, "band_gap_eV": 1.89, "least_direct_gap_eV": 2.72, "magnetic_order": "none"}, "structure": {"cell": {"a": 3.56, "c": 15.578}, "sites": [["As", "6c", 0, 0, 0.21]], "relaxed_in": "r²SCAN0", "starting_structure": "a measured one from the Crystallography Open Database", "before_relaxation": {"space_group": "R-3m", "cell": {"a": 3.76, "c": 10.547}, "sites": [["As", "6c", 0, 0, 0.2271]]}}, "measured": ["Measured at 299 K: a = 3.760 Å and c = 10.547 Å (Schiferl and Barrett, Journal of Applied Crystallography, 1969; COD 9009652). The relaxed volume is 32.4% larger. In the measured cell, the relaxed fractional coordinates put every atom within 0.18 Å of its measured place."], "notes_on_the_results": {"notes": ["Relaxed As: space group R-3m, 2 atoms in the primitive cell, 28.50 Å³ per atom, 4.36 g/cm³", "Neighbours: As has 3 As at 2.46 Å.", "The strongest bonds, judged by their lengths, form layers, and the shortest contact between those is As–As at 4.36 Å.", "DFT ends in this structure both from the starting structure and from a learned potential's guess.", "Magnetism: no moments.", "r²SCAN had relaxed the crystal to 28.44 Å³ per atom.", "Band gap (r²SCAN0): 1.89 eV, indirect, from the zone-boundary point k = (0, 0, 1.5) to a point near k = (0.35, 0, 0.35). The least direct gap is 2.72 eV, at the zone-boundary point k = (0, 0, 1.5). On this structure r²SCAN's gap is 0.78 eV, and its least direct gap is 1.53 eV. Here k is in the reciprocal axes of the conventional cell."], "on_the_method": {"caveats": ["Its layers, chains or molecules are all but unbound in this functional, so its volume probably depends on where the relaxation stopped."]}}, "run_times": {"this_calculation": ["r²SCAN single point, 4 runs (2 atoms): from 2 s (196 k-points) to 4 s (6×6×6 k-mesh, spin-polarised) on 4 vCPUs, summing to 12 s.", "r²SCAN relaxation, 6 runs (2 atoms): from 3 s (196 k-points, 2 steps) to 40 s (2,048 k-points, 13 steps) on 4 vCPUs, summing to 1.7 min.", "r²SCAN0 relaxation (2 atoms, 196 k-points, 7 steps): 46 s on 16 vCPUs (AMD EPYC).", "r²SCAN single point with band energies, 3 runs (2 atoms, 392 k-points): from 2 s (bands at 24 k-points) to 4 s (bands at 214 k-points) on 4 vCPUs (Intel Xeon), summing to 8 s.", "r²SCAN0 single point (2 atoms, 256 k-points): 12 s on 16 vCPUs (AMD EPYC).", "r²SCAN0 single point with band energies (2 atoms, 256 k-points, bands at 3 k-points): 26 s on 16 vCPUs (AMD EPYC).", "Together these used 30 vCPU-minutes."]}}